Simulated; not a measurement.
{"formula": "Sc4Co2Pt", "space_group": "R-3m", "property": "Bader charges", "method": {"name": "r²SCAN, with Bader's analysis of the density", "program": "our DFT code", "known_error": "In our tests on over 100 crystals, our DFT code's and VASP's mean charges of an element differed by 0.01 e in the median, and by about 0.3 e at most, in perchlorates, where our DFT code's match a calculation with all the electrons."}, "notes": ["Sites are numbered by element in the order of the structure's list, and are given only where an element's atoms differ by 0.05 e or more.", "A Bader charge is not an oxidation state: in a salt it's usually smaller, and in an alloy it also counts how the atoms share the space.", "Our own script averages the atoms' charges, and gives any maximum of the density on a bond between two like atoms of a non-metal or metalloid to those atoms.", "Electrons between the atoms, as in an electride, count as an atom's unless the density has a maximum there.", "The values leave out spin–orbit coupling.", "The remaining notes are on the crystal's structure and ground state.", "r²SCAN puts the magnetic metals Cr, Fe and Co too low in energy beside many of their compounds, so one that has been made can seem unstable, most of all where that element is among its competing phases.", "r²SCAN can give a metal moments that are too large, or that the real one lacks, and can choose the wrong order."], "values": {"mean_charges_e": {"Sc": 1.41, "Co": -1.77, "Pt": -2.1}, "charges_of_unlike_sites_e": {"Sc1": 1.35, "Sc2": 1.48}, "mean_basin_volumes_Å3": {"Sc": 12.1, "Co": 25.2, "Pt": 26.0}}, "structure": {"cell": {"a": 4.466, "c": 21.654}, "sites": [["Sc", "6c", 0, 0, 0.129], ["Sc", "6c", 0, 0, 0.381], ["Co", "6c", 0, 0, 0.2536], ["Pt", "3a", 0, 0, 0]], "relaxed_in": "r²SCAN", "starting_structure": "a calculated one from the Alexandria database"}, "ground_state": {"method": "r²SCAN", "program": "our DFT code", "energy_above_hull_meV_per_atom": 133, "magnetic_order": "antiferromagnetic"}, "run_times": {"this_property": ["Our DFT code, r²SCAN single point with Bader charges, 2 runs (14 atoms, 336 k-points, spin-polarised): 58 to 70 s each on 16 vCPUs (AMD EPYC)."]}}